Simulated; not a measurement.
{"formula": "V1.5Ti1.5O5", "space_group": "C2/c", "property": "random alloy", "of": {"alloy": "(V1-xTix)3O5", "x": 0.5}, "method": {"name": "r²SCAN+U (U = 1 eV on V and 1.4 eV on Ti) on a special quasirandom cell of 64 atoms, at 0 K and without the entropy of mixing; the gap is HSE06's without spin–orbit coupling, from that cell's highest filled level to its lowest empty one", "program": "The DFT code, and icet 4.0 for the arrangement", "known_error": "In our tests on seven magnetic oxides of Ti or V, HSE06's gap was 0.9 to 2.2 eV wider than the measured one."}, "notes": ["The gap is that of one small arrangement, whose outermost levels may lie on a few atoms, so it can differ in a larger cell.", "HSE06 can hold up the moments of an open d shell, and open a false gap in a compound that is really a metal, or make a real gap far too wide.", "r²SCAN+U can choose the wrong magnetic order for an end member, or give one to a crystal that really has none.", "In so small a cell the nearest of the shared sites are filled in an ordered way, and not at random.", "The distances are means over each shared site's 6 nearest atoms.", "V is spread evenly over 2 kinds of site, though real atoms may prefer one.", "The formation energy is relative to V's fitted energy, Ti's fitted energy and O₂'s fitted energy.", "The TiO₂ on the hull lies 8 meV per atom below its usual form, which is in space group P4_2/mnm (COD 9001681)."], "caution": "Some of these results are doubtful; see the notes after them.", "values": {"band_gap_eV": 0.78, "mixing_energy_meV_per_atom": -47.3, "interaction_parameter_eV_per_shared_site": -0.505, "formation_energy_eV_per_atom": -2.91, "net_spin_moment_μB_per_atom": 0.44, "mean_sizes_of_spin_moments_in_atomic_spheres_μB": {"V": 1.64, "Ti": 0.15}, "density_g_per_cm3": 4.47, "volume_Å3_per_atom": 10.6, "volume_above_vegards_law_percent": 0.0, "mean_nearest_neighbour_distances_Å": {"V–O": 2.04, "Ti–O": 2.0}}, "structure": {"cell": {"a": 10.155, "b": 5.079, "c": 7.074, "beta": 111.55}, "sites": [[{"V": 0.5, "Ti": 0.5}, "4a", 0, 0, 0], [{"V": 0.5, "Ti": 0.5}, "8f", 0.1304, 0.4998, 0.2202], ["O", "4e", 0, 0.8076, 0.25], ["O", "8f", 0.0806, 0.3426, 0.4445], ["O", "8f", 0.1899, 0.1559, 0.1579]], "relaxed_in": "r²SCAN+U", "starting_structure": "one between the relaxed V3O5 and Ti3O5, both begun in the structure of V3O5, which is a calculated one from the Materials Project"}, "ground_state": {"method": "r²SCAN+U", "program": "dft", "energy_above_hull_meV_per_atom": 22}, "notes_on_the_results": {"notes": ["Those differ slightly, which adds to the error of any difference between the runs, and can by itself fail a check.", "Among measured and predicted phases the hull is of TiO2 (I4_1/amd), V2O3 (C2/c) and TiVO3 (R-3), and lies 69 meV per atom below the end members in this structure, from which the mixing energy is taken.", "The cell's spins were started in the ferromagnetic order that was found for V3O5, but any on Ti as they lie in Ti3O5, with its ions' orbitals filled as in the end members. No other start was tried, so a lower state may exist, and a real alloy's spins may be disordered. The mixing energy is taken from each end member's own lowest state, which for Ti3O5 is ferromagnetic.", "A U can give moments to a compound with one d electron that really has none, as it does the metal SrVO₃, and VO₂, whose ions really pair. An end member here has similarly small moments, so the alloy's values may share that doubt.", "The structure is the supercell's average, in V3O5's symmetry, and the atoms lie up to 0.11 Å from its sites. A learned potential took the relaxation's first steps, and DFT finished it."]}, "run_times": {"this_property": ["r²SCAN+U single point, 9 runs: from 11 s (16 atoms, 60 k-points, spin-polarised) to 3.4 min (32 atoms, 120 k-points, spin-polarised) on 4 vCPUs, summing to 9.1 min.", "r²SCAN+U single point, 65 runs: from 7 s (16 atoms, 200 k-points, spin-polarised, light settings) to 1.7 min (32 atoms, 120 k-points, spin-polarised, light settings) on 16 vCPUs, summing to 24 min.", "r²SCAN+U single point, 2 runs (16 atoms, spin-polarised): 3 s (280 k-points) and 4 s (384 k-points) on one H100 GPU.", "r²SCAN+U search for the lowest filling of the orbitals, 4 runs (spin-polarised, light settings): from 27 s (16 atoms, 18 k-points) to 7.9 min (32 atoms, 8 k-points) on 4 vCPUs, summing to 12 min.", "r²SCAN+U search for the lowest filling of the orbitals (32 atoms, 12 k-points, spin-polarised, light settings): 17 s on 16 vCPUs (AMD EPYC).", "r²SCAN+U relaxation, 5 runs (spin-polarised): from 4 s (16 atoms, 280 k-points, 2 steps) to 7 s (32 atoms, 60 k-points, 9 steps) on one H100 GPU, summing to 30 s.", "r²SCAN+U relaxation, 8 runs (spin-polarised): from 15 s (16 atoms, 252 k-points, 2 steps) to 88 s (32 atoms, 60 k-points, 13 steps) on 16 vCPUs (AMD EPYC), summing to 6.8 min.", "r²SCAN+U single point with band energies, 2 runs (16 atoms, 280 k-points, spin-polarised): 15 s (bands at 45 k-points) and 29 s (bands at 437 k-points) on 16 vCPUs (AMD EPYC).", "r²SCAN+U single point with band energies (16 atoms, 280 k-points, bands at 60 k-points, spin-polarised): 4 s on one H100 GPU.", "The learned potential PET-MAD, first guess at the structure, which DFT may not use (32 atoms): 20 s on 4 vCPUs (AMD EPYC).", "r²SCAN+U single point, 73 runs: from 6 s (32 atoms, 18 k-points, spin-polarised, light settings) to 12 min (64 atoms, 144 k-points, spin-polarised) on 16 vCPUs, summing to 80 min.", "r²SCAN+U relaxation, 4 runs: from 97 s (32 atoms, 120 k-points, 10 steps) to 16 min (64 atoms, 75 k-points, spin-polarised, 5 steps) on 16 vCPUs (Intel Xeon), summing to 22 min.", "r²SCAN+U single point, 5 runs (spin-polarised, light settings): from 50 s to 2.6 min (both of those: 32 atoms, 90 k-points) on 16 vCPUs (Intel Xeon), summing to 9.2 min.", "r²SCAN+U single point with band energies, 4 runs (spin-polarised): from 16 s (16 atoms, 252 k-points, bands at 38 k-points) to 24 min (64 atoms, 144 k-points, bands at 158 k-points) on 16 vCPUs, summing to 44 min.", "The learned potential PET-OMat, relaxations of the shaken end members, with the choice of their supercell (64 atoms): 28 s on 4 vCPUs (AMD EPYC).", "icet and the learned potential PET-OMat, search for a special quasirandom structure, and its relaxation to start DFT from (64 atoms): 33 s on 4 vCPUs (AMD EPYC).", "r²SCAN+U relaxation, unconverged (64 atoms, 75 k-points, spin-polarised, 6 steps): 25 min on 16 vCPUs (Intel Xeon).", "HSE06 single point with band energies, 3 runs (64 atoms, 12 k-points, spin-polarised): from 4.3 min (bands at 7 k-points) to 6.4 min (bands at 1 k-point) on 32 vCPUs, summing to 16 min.", "PBEsol+U single point, 2 runs (64 atoms, 4 k-points, spin-polarised): 56 s to 1.8 min each on 4 vCPUs (Intel Xeon).", "PBEsol+U search for the lowest filling of the orbitals (64 atoms, 4 k-points, spin-polarised, light settings): 4.3 min on 16 vCPUs (Intel Xeon).", "Together these used 68 vCPU-hours and 41 s of an H100.", "Its runs, timed or not, include those on its pure end members."]}}